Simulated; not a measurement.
{"formula": "ZrNi2Ir", "space_group": "P4/mmm", "property": "Mössbauer parameters", "of": {"nucleus": "193Ir"}, "method": {"name": "r²SCAN", "program": "dft", "known_error": "These runs use the DFT code's usual PAW data, as the ground state did."}, "notes": ["The hyperfine field rests on the calculated magnetic order, leaves out its orbital and dipolar parts, which can be as large, and isn't given as a value. It has hardly been tested at this nucleus, and may be several times off.", "Spin–orbit coupling is left out, which can move the gradients at and beside Ir. In our tests it moved some heavy elements' by next to nothing, and Bi's in Bi₂Se₃ by over half.", "The gradients are those of the magnetic state, whose order, uneven filling of the orbitals or slight distortion can give a site a gradient or an asymmetry that the structure's symmetry forbids."], "caution": "The crystal's structure or ground state is in some doubt; see the notes after the results.", "structure": {"cell": {"a": 3.808, "c": 3.814}, "sites": [["Zr", "1a", 0, 0, 0], ["Ni", "2e", 0, 0.5, 0.5], ["Ir", "1c", 0.5, 0.5, 0]], "relaxed_in": "r²SCAN", "starting_structure": "a calculated one from the Alexandria database"}, "values": {"sites": {"Ir": {"isomer_shift_mm_per_s": 1.15, "quadrupole_splitting_mm_per_s": -2.12, "Vzz_1e21_V_per_m2": -13.7, "asymmetry": 0, "Vzz_axis": "along c", "contact_hyperfine_field_T": null}}}, "ground_state": {"method": "r²SCAN", "program": "dft", "energy_above_hull_meV_per_atom": 4, "magnetic_order": "ferromagnetic"}, "notes_on_the_results": {"notes": ["The parameters are for atoms at rest. Velocities are for the γ ray of 73 keV. The splitting has the sign of eQVzz, for the ground level's tabulated quadrupole moment Q of +751 mb (Stone, IAEA, INDC(NDS)-0833, 2021).", "At Ir the calculation gives a contact hyperfine field of −15.6 T, counted as positive along the crystal's net spin moment.", "By Löwdin's projections in the DFT code, Ir's d orbitals hold 8.10 electrons, and dxy + dx²−y² − (dxz + dyz)/2 − dz² is +0.02, with z along the axis of Vzz. These counts move charge from anions to cations, so they compare only between sites with like neighbours, and to about 0.03 electron. A positive imbalance makes Vzz more positive, but uneven p orbitals, which aren't counted, often outweigh it.", "The isomer shift is against Ir metal, from the density at the nucleus by a straight line that is fitted to the measured shifts of 7 sites. So few sites make the known error itself unsure, and five of them are complex ions, which we calculated in salts of our own choice.", "The remaining notes are on the crystal's structure and ground state.", "DFT often gives a metal weak moments that the real one lacks, so this one's may not be real."]}, "run_times": {"this_property": ["r²SCAN single point with electric field gradients (4 atoms, 17,640 k-points, spin-polarised): 2.6 min on 16 vCPUs (Intel Xeon).", "r²SCAN single point with electric field gradients on a coarser k-mesh as a check (4 atoms, 6,750 k-points, spin-polarised): 2.6 min on 4 vCPUs (Intel Xeon).", "r²SCAN single point (4 atoms, 3,718 k-points, spin-polarised): 95 s on 4 vCPUs (AMD EPYC).", "Together these used 59 vCPU-minutes."]}}